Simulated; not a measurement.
{"formula": "C18H16S2", "space_group": "P-1", "property": "effective masses", "method": {"name": "r²SCAN+rVV10 without spin–orbit coupling or phonons, as the bare bands' conductivity masses, averaged over each edge's carriers at 300 K", "program": "The DFT code and BoltzTraP2 26.3.1"}, "notes": ["A carrier's mass is the harmonic mean over directions.", "The distance to the next band is the least at one k-point, among the states within 0.1 eV of the edge.", "A density-of-states mass gives the effective density of states at 300 K, and can lie under the conductivity mass where a band isn't parabolic.", "Coordinates of k are in the reciprocal axes of the conventional cell."], "caution": "The crystal's structure or ground state is in some doubt; see the notes after the results.", "values": {"electron_mass_mₑ": 4.4, "electron_masses_by_direction_mₑ": {"at 2° from a": 3.0, "at 9° from c": 4.5, "at 9° from the normal to the ac plane": 7.3}, "electron_density_of_states_mass_mₑ": 5.6, "effective_density_of_conduction_states_at_300_K_per_cm3": 3.3e+20, "conduction_bottom_at": "near k = (0.01, 0.58, −0.33)", "distance_to_the_next_conduction_band_eV": 0.12, "hole_mass_mₑ": 11, "hole_masses_by_direction_mₑ": {"at 10° from a": 6.9, "at 5° from [111]": 16, "at 6° from [01−1]": 18}, "hole_density_of_states_mass_mₑ": 8.1, "effective_density_of_valence_states_at_300_K_per_cm3": 5.8e+20, "valence_top_at": "zone-boundary point k = (0, 0, 0.5)", "distance_to_the_next_valence_band_eV": 1.6}, "structure": {"cell": {"a": 3.895, "b": 9.124, "c": 9.782, "alpha": 106, "beta": 89.51, "gamma": 96.9}, "sites": [["C", "2i", 0.0416, 0.1035, 0.1943], ["C", "2i", 0.0558, 0.9858, 0.0647], ["C", "2i", 0.0714, 0.7567, 0.8016], ["C", "2i", 0.0725, 0.6328, 0.6645], ["C", "2i", 0.1793, 0.8424, 0.0589], ["C", "2i", 0.1827, 0.7336, 0.9283], ["C", "2i", 0.2945, 0.9036, 0.3167], ["C", "2i", 0.2974, 0.8066, 0.1856], ["C", "2i", 0.4239, 0.6543, 0.1709], ["H", "2i", 0.1882, 0.4023, 0.3834], ["H", "2i", 0.1692, 0.5316, 0.681], ["H", "2i", 0.2338, 0.6721, 0.586], ["H", "2i", 0.2223, 0.5582, 0.1274], ["H", "2i", 0.2799, 0.6258, 0.9225], ["H", "2i", 0.3791, 0.8728, 0.4093], ["H", "2i", 0.3581, 0.3611, 0.9008], ["H", "2i", 0.5087, 0.6466, 0.2744], ["S", "2i", 0.1602, 0.0832, 0.36]], "relaxed_in": "r²SCAN+rVV10", "starting_structure": "a measured one from the Crystallography Open Database"}, "ground_state": {"method": "r²SCAN+rVV10", "program": "dft", "energy_above_hull_meV_per_atom": 124, "magnetic_order": "none"}, "notes_on_the_results": {"notes": ["The remaining notes are on the crystal's structure and ground state.", "In our tests on crystals of molecules, so narrow a gap in r²SCAN+rVV10 was typically 25 to 40% narrower than HSE06's, which may itself be too narrow."], "on_the_method": {"known_error": "We have no test on crystals of molecules or on bands as narrow as its electrons' and holes', whose masses depend strongly on the functional, and whose real carriers often hop as small polarons."}}, "run_times": {"this_property": ["r²SCAN+rVV10 single point with band energies, 6 runs (36 atoms, 36 k-points): from 5 s (bands at 1 k-point) to 19 s (bands at 320 k-points) on 16 vCPUs (AMD EPYC), summing to 72 s.", "BoltzTraP2, band interpolation and Boltzmann transport (36 atoms, 3 bands, 370 irreducible k-points): 5 s on 4 vCPUs (AMD EPYC).", "Together these used 20 vCPU-minutes."]}}